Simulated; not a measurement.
{"formula": "C6H3CsN2O6", "space_group": "P-1", "property": "Seebeck coefficient against doping and temperature", "of": {"carriers": "electrons"}, "method": {"name": "Boltzmann equation at a constant relaxation time, on HSE06's bands with spin–orbit coupling, as our own script fitted them to its levels and r²SCAN's", "program": "The DFT code and BoltzTraP2 26.3.1", "known_error": "In our only tests with gaps over 1 eV in r²SCAN, on three oxides and TiCoSb, whose gaps reach 2.2 eV, it fell short of all 14 measured coefficients, typically by a third. Our checks add no k-points between the lines that a note describes, so a value can occasionally be off by several times what they show, above all where many bands cross near an edge, as in a supercell."}, "notes": ["Each mass is that of one parabolic band with as many electrons and the same conductivity or Seebeck coefficient.", "The values without an axis are for grains of all orientations side by side. In so low a symmetry the axes are the conductivity's principal ones, which are found anew at each doping and temperature.", "While one sign of carrier conducts, the coefficient depends on how the relaxation time changes with energy, and not on its length. The second set of values has scattering in proportion to the density of states, which in doped crystals missed measurements by more, nearly always falling short, and sometimes had the wrong sign.", "The highest power factor is sought among the dopings of 10¹⁷ to 10²¹ per cm³ that give the coefficient the carriers' own sign, and leave the Fermi level within 0.5 eV of the gap.", "Doping only moves the Fermi level in the static crystal's bands, which is crude at 10²¹ per cm³. Phonon drag and polarons are left out, and whether the crystal can be so doped or so heated isn't calculated.", "The remaining notes are on the crystal's structure and ground state.", "The gap in r²SCAN+rVV10 is typically 20 to 30% too narrow, by our tests."], "caution": "The crystal's structure or ground state is in some doubt; see the notes after the results.", "values": {"net_doping_per_cm3": [1e+18, 1e+19, 1e+20, 1e+21], "seebeck_coefficient_microvolt_per_K": {"300 K": [-660, -462, -266, -87], "600 K": [-713, -514, -316, -111], "900 K": [-728, -530, -331, -122]}, "seebeck_coefficient_with_scattering_by_density_of_states_microvolt_per_K": {"300 K": [-607, -409, -214, -54], "600 K": [-684, -485, -288, -97], "900 K": [-715, -517, -318, -118]}, "seebeck_coefficient_by_axis_microvolt_per_K": {"best conducting": {"300 K": [-666, -468, -273, -94], "600 K": [-718, -519, -321, -115], "900 K": [-732, -533, -334, -124]}, "second": {"300 K": [-638, -440, -244, -58], "600 K": [-690, -491, -292, -87], "900 K": [-709, -510, -311, -101]}, "third": {"300 K": [-652, -454, -258, -83], "600 K": [-714, -516, -318, -119], "900 K": [-735, -537, -338, -132]}}, "conductivity_over_relaxation_time_1e18_per_ohm_m_s": {"300 K": [0.0089, 0.089, 0.86, 6.6], "600 K": [0.006, 0.06, 0.59, 4.7], "900 K": [0.0044, 0.044, 0.43, 3.5]}, "conductivity_over_relaxation_time_by_axis_1e18_per_ohm_m_s": {"best conducting": {"300 K": [0.02, 0.2, 1.9, 16], "600 K": [0.014, 0.14, 1.4, 11], "900 K": [0.01, 0.1, 1.0, 8.4]}, "second": {"300 K": [0.0055, 0.055, 0.52, 3.2], "600 K": [0.0031, 0.031, 0.29, 2.1], "900 K": [0.002, 0.02, 0.2, 1.5]}, "third": {"300 K": [0.0016, 0.016, 0.15, 1.1], "600 K": [0.001, 0.01, 0.1, 0.81], "900 K": [0.00078, 0.0077, 0.076, 0.63]}}, "fermi_level_above_the_conduction_band_bottom_eV": {"300 K": [-0.14, -0.08, -0.02, 0.07], "600 K": [-0.34, -0.22, -0.1, 0.04], "900 K": [-0.55, -0.37, -0.19, 0.01]}, "conductivity_mass_in_electron_masses": {"300 K": [3.2, 3.2, 3.3, 4.2], "600 K": [4.7, 4.7, 4.8, 6.0], "900 K": [6.4, 6.4, 6.6, 8.0]}, "seebeck_mass_in_electron_masses": {"300 K": [3.6, 3.6, 3.6, 3.1], "600 K": [2.7, 2.7, 2.7, 2.0], "900 K": [2.1, 2.1, 2.0, 1.5]}, "highest_power_factor_over_relaxation_time_1e10_W_per_m_K2_s": {"300 K": 7.7, "600 K": 8.3, "900 K": 7.0}, "doping_at_that_power_factor_per_cm3": {"300 K": 3e+20, "600 K": 4e+20, "900 K": 4e+20}, "seebeck_coefficient_at_that_power_factor_microvolt_per_K": {"300 K": -171, "600 K": -195, "900 K": -201}, "gap_of_these_bands_eV": 2.31}, "structure": {"cell": {"a": 6.763, "b": 7.523, "c": 9.287, "alpha": 92, "beta": 112.87, "gamma": 106.3}, "sites": [["Cs", "2i", 0.2164, 0.1225, 0.4013], ["C", "2i", 0.2116, 0.3797, 0.7914], ["C", "2i", 0.2149, 0.3481, 0.9434], ["C", "2i", 0.2427, 0.5756, 0.7654], ["C", "2i", 0.2527, 0.4861, 0.0599], ["C", "2i", 0.2708, 0.7133, 0.88], ["C", "2i", 0.2783, 0.6741, 0.0265], ["O", "2i", 0.1864, 0.2478, 0.6937], ["O", "2i", 0.2623, 0.4429, 0.2003], ["O", "2i", 0.2646, 0.8011, 0.6063], ["O", "2i", 0.2621, 0.5274, 0.525], ["O", "2i", 0.3039, 0.9762, 0.1009], ["O", "2i", 0.3341, 0.7899, 0.2756], ["N", "2i", 0.2554, 0.6367, 0.6243], ["N", "2i", 0.308, 0.8206, 0.1378], ["H", "2i", 0.1955, 0.2062, 0.9685], ["H", "2i", 0.2925, 0.5614, 0.2674], ["H", "2i", 0.2961, 0.8563, 0.8583]], "relaxed_in": "r²SCAN+rVV10", "starting_structure": "a measured one from the Crystallography Open Database"}, "ground_state": {"method": "r²SCAN+rVV10", "program": "dft", "energy_above_hull_meV_per_atom": 514, "magnetic_order": "none"}, "notes_on_the_results": {"notes": ["The bands are r²SCAN's, corrected by a fit to HSE06's own levels at 49 k-points. Near the edges the fit misses a point that is left out of it by about 20 meV, on average.", "The bands have a gap of 2.31 eV.", "Within 0.3 eV of their bottom, the conduction bands have minima at the zone-boundary point k = (0.5, 0, 0) (one valley). Here k is in the reciprocal axes of the conventional cell. Valleys with a barrier of under 15 meV between them count as one. Where two bands cross, the interpolation can make the crossing look like a valley.", "The sums count the calculated bands' states within 1.2 eV of the band edges, with BoltzTraP2's limit on the Fermi function's argument (fd._FD_XMAX) set to 60. For the second set, our script finds the mean squared velocity at each energy in bins of 0.005 meV, on up to eight randomly shifted k-meshes.", "BoltzTraP2 interpolated the bands from 1,090 k-points that symmetry leaves distinct, and misses further points near the edges by about 2 meV. The crystal's lattice planes lie up to 8.4 Å apart, so each k-point near a band edge was put on a line of 16 across the zone, at right angles to those planes. As a check, the sums were repeated with lines of half as many, and with a Fourier series that is smoother from one line to the next, each time with other random shifts. That changes the given tables of Seebeck coefficients and conductivities by 1% or less, with a coefficient's size taken as at least 86 μV/K and at most 500.", "The remaining notes are on the crystal's structure and ground state.", "Its volume ends 6% smaller than in the measured structure from which it began."]}, "run_times": {"this_property": ["r²SCAN single point, 2 runs (36 atoms): 8 s (24 k-points) and 17 s (100 k-points) on 16 vCPUs (AMD EPYC).", "r²SCAN single point with band energies, 2 runs (36 atoms, 24 k-points): 15 s (bands at 44 k-points) and 18 s (bands at 94 k-points) on 16 vCPUs (AMD EPYC).", "r²SCAN+SOC single point with band energies, 5 runs (36 atoms, 24 k-points): from 14 s (bands at 7 k-points) to 39 s (bands at 61 k-points) on 16 vCPUs (AMD EPYC), summing to 2.2 min.", "Gaussian-process model of a hybrid's correction to the bands, 4 runs: 1 to 2 s each on 4 vCPUs, summing to 5 s.", "HSE06+SOC single point with band energies, 4 runs (36 atoms, 12 k-points, light settings): from 64 s (bands at 9 k-points) to 2.3 min (bands at 12 k-points) on 32 vCPUs, summing to 6.1 min.", "r²SCAN+SOC single point with band energies, 11 runs (36 atoms, 24 k-points): from 61 s to 5.1 min (both of those: bands at 88 k-points) on 16 vCPUs (Intel Xeon), summing to 26 min.", "BoltzTraP2, band interpolation and Boltzmann transport, 3 runs (36 atoms, 10 bands): from 11 s (546 irreducible k-points) to 21 s (1,090 irreducible k-points) on 4 vCPUs (Intel Xeon), summing to 45 s.", "BoltzTraP2, band interpolation and search for valleys (36 atoms, 10 bands, 132 irreducible k-points): 2 s on 4 vCPUs (Intel Xeon).", "Together these used 11 vCPU-hours."]}}